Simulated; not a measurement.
{"formula": "Sc2MoAl3", "space_group": "R-3m", "property": "orbital make-up of the electronic states", "method": {"name": "r²SCAN, with Löwdin's projections of the states", "program": "our DFT code", "known_error": "In our tests on 61 crystals, our DFT code and VASP agreed within 0.05 eV on a centre and 1 point on a share nine times in ten, but another choice of orbitals often changes a share by 10 to 60% of itself, and typically moves a centre by 0.1 eV, or by 0.3 for an early metal's d and 0.7 for a metal's p."}, "notes": ["Our DFT code projects the states on free atoms' orbitals, made orthogonal by Löwdin's method, and our own script averages over energy, so counts and shares are approximate.", "A shell's centre is the mean energy of the middle 80% of its filled states, over all its element's atoms, and its marks are the means around their 10% and 90% points. Its count includes its share of the bonds, so a formally empty shell has one too.", "Energies are from the Fermi level, and states are counted down to −17 eV. A shell may have gaps between its marks, so its centre is a mean and needn't be a level. Weight in a distant band can pull a mark far out, and the centre too.", "Densities of states are of both spins, and are converged to about 5%, except beside narrow peaks and in dips. Those at the Fermi level are averaged over about 0.1 eV, so beside a steep edge they take in its tail.", "The rest of the states lies in shells that aren't named, such as most elements' outer s, or in no orbital, as between the atoms. Most metals' empty p shells aren't projected on, so their neighbours' counts and shares take in part of that weight.", "The d shell of Sc is wide enough to take in part of the neighbours' states, so its weight in the filled states and at the Fermi level can be too high.", "The remaining notes are on the crystal's structure and ground state.", "r²SCAN can give a metal moments that are too large, or that the real one lacks, and can choose the wrong order."], "caution": "The crystal's structure or ground state is in some doubt; see the notes after the results.", "structure": {"cell": {"a": 5.372, "c": 13.026}, "sites": [["Sc", "6c", 0, 0, 0.3711], ["Mo", "3a", 0, 0, 0], ["Al", "9d", 0.5, 0, 0.5]], "relaxed_in": "r²SCAN", "starting_structure": "a calculated one from the Alexandria database"}, "values": {"filled_shells": {"Sc 3d": {"electrons_per_atom": 1.7, "centre_eV": -1.49, "lower_mark_eV": -4.3, "upper_mark_eV": -0.3}, "Mo 4d": {"electrons_per_atom": 5.6, "centre_eV": -1.72, "lower_mark_eV": -3.9, "upper_mark_eV": -0.5}, "Al 3p": {"electrons_per_atom": 2.4, "centre_eV": -3.0, "lower_mark_eV": -6.6, "upper_mark_eV": -0.7}}, "states_at_the_fermi_level_per_eV_per_atom": 0.52, "mean_states_per_eV_per_atom_in_ranges_from_the_fermi_level": {"−1.5 to 0 eV": 0.77, "−0.3 to 0 eV": 0.55, "0 to 0.3 eV": 0.56, "0 to 1.5 eV": 0.74}, "shares_at_the_fermi_level_percent": {"Sc 3d": 45, "Mo 4d": 26, "Al 3p": 22, "the rest": 8}, "states_at_the_fermi_level_per_eV_per_atom_of_its_element": {"Sc 3d": 0.69, "Mo 4d": 0.8, "Al 3p": 0.22}}, "ground_state": {"method": "r²SCAN", "program": "our DFT code", "energy_above_hull_meV_per_atom": 0, "magnetic_order": "antiferromagnetic", "kind_of_order_is_decided_in_this_method": false}, "notes_on_the_results": {"notes": ["Within 1.5 eV of the Fermi level the density of states, per eV and atom and averaged over about 0.1 eV, is highest (1.29) at −1.40 eV. It stays above half of that from −2.38 to −0.83 eV, which reaches beyond those 1.5 eV. Within 1.5 eV of the Fermi level it is lowest (0.45) at −0.70 eV.", "The remaining notes are on the crystal's structure and ground state.", "The magnetic order is undecided, since the lowest states are too close to rank with confidence."]}, "run_times": {"this_property": ["Our DFT code, r²SCAN single point with density of states (12 atoms, 8×8×8 k-mesh, 15×15×15 k-mesh for the density of states, spin-polarised): 82 s on 16 vCPUs (AMD EPYC)."]}}